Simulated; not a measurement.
{"formula": "HfN", "space_group": "P6_3/mmc", "property": "relaxed structure and formation energy", "method": {"name": "r²SCAN", "program": "dft", "known_error": "On compounds other than oxides and halides in our tests, it missed measured formation enthalpies by 0.06 eV per atom and volumes by 1.6% on average. Its competing phases and elements may have used one too. Put on one zero, their energies agreed within 0.13 meV per atom in nine of ten, but about one magnetic run in fifty ended in another state."}, "notes": ["A learned potential took the relaxation's first steps, and DFT finished it. No distortion of lower symmetry was looked for, except any that an order of spins or orbitals brings, so the crystal may be unstable against one.", "The values with spin–orbit coupling rest on a further run, with no atom moved. All the others leave it out.", "The hull is built from a list of measured and predicted phases of these elements, in the same method. Most of those were relaxed by a learned potential and then loosely by DFT, which in a few left the potential's cell as it was.", "In our tests the cohesive energies of 22 transition metals missed by 0.4 eV per atom on average, and a compound carries its elements' errors in proportion.", "The states at the Fermi level are averaged over about 0.1 eV.", "A label such as Hf1 counts that element's sites, in the structure's order.", "The formation energy is relative to hcp Hf and N₂ molecules."], "values": {"formation_energy_eV_per_atom": -1.918, "energy_above_hull_meV_per_atom": 0, "cohesive_energy_eV_per_atom": 7.49, "band_gap_eV": 0.0, "states_at_fermi_level_per_eV_per_atom": 0.1, "unenhanced_sommerfeld_coefficient_mJ_per_K2_per_mol_of_atoms": 0.23, "density_g_per_cm3": 13.75, "volume_Å3_per_atom": 11.63, "magnetic_order": "none", "formation_energy_with_spin_orbit_eV_per_atom": -1.913, "band_gap_with_spin_orbit_eV": 0.0, "states_at_fermi_level_with_spin_orbit_per_eV_per_atom": 0.1, "dimensions_of_bonding": 3, "is_polar": false, "nearest_neighbours_Å": {"Hf–N": 2.22}, "neighbours": {"Hf1": "6 N at 2.22 Å and 12 Hf (6 at 3.17 and 6 at 3.24 Å) [HfN₆ octahedron]", "Hf2": "6 N at 2.31 Å and 12 Hf (6 at 3.17 and 6 at 3.24 Å) [HfN₆ trigonal prism]", "N": "6 Hf (3 at 2.22 and 3 at 2.31 Å)"}, "lowest_mixture_of_other_formulas": [{"formula": "Hf11N12", "space_group": "P-1", "share_of_atoms": 0.821, "formation_energy_eV_per_atom": -1.911, "structure_is_from": "OQMD"}, {"formula": "Hf3N2", "space_group": "R-3m", "share_of_atoms": 0.179, "formation_energy_eV_per_atom": -1.608, "structure_is_from": "the Materials Project"}], "energy_above_that_mixture_meV_per_atom": -61}, "measured": ["Measured on HfN (Fm-3m): Sommerfeld coefficient 1.36 mJ/(K²·mol of atoms) (nearly stoichiometric composition).", "Measured on HfN (B1, Fm-3m): Sommerfeld coefficient 1.36 mJ/(K²·mol of atoms) (low-temperature specific heat).", "Measured on HfN (Fm-3m): band gap 0 eV (a metal, no gap).", "Measured on HfN (Fm-3m): cohesive energy 371 kcal/mol.", "Measured on HfN (cubic, Fm-3m): cohesive energy 7.57 eV per atom (atomization energy from thermochemical data at 298 K).", "Measured on HfN (Fm-3m): density 14 g/cm³ (theoretical density).", "Measured on HfN (NaCl type, Fm-3m): density 13.8 g/cm³ (X-ray density).", "Measured on HfN (Fm-3m): density 13.8 g/cm³.", "Measured on HfN (cubic, Fm-3m): formation enthalpy -88.24 kcal/mol.", "Measured on HfN (cubic, Fm-3m): formation enthalpy -373.6 kJ/mol, or -1.936 eV/atom (298 K).", "Measured on HfN (Fm-3m): formation enthalpy -373.6 kJ/mol (298.15 K).", "Measured on HfN (Fm-3m): volume 11.53 Å³/atom (diffraction)."], "structure": {"cell": {"a": 3.17, "c": 10.685}, "sites": [["Hf", "2a", 0, 0, 0], ["Hf", "2c", "1/3", "2/3", 0.25], ["N", "4f", "1/3", "2/3", 0.6179]], "relaxed_in": "r²SCAN", "before_relaxation": {"source": "a calculated one from the Open Quantum Materials Database", "space_group": "P6_3/mmc", "cell": {"a": 3.168, "c": 10.661}, "sites": [["Hf", "2a", 0, 0, 0], ["Hf", "2c", "1/3", "2/3", 0.25], ["N", "4f", "1/3", "2/3", 0.619]]}}, "notes_on_the_results": {"notes": ["Another structure of this formula, a measured one (COD 1539063) in space group Fm-3m, lies 39 meV per atom above the crystal.", "The relaxed crystal is itself among the listed phases, one from OQMD.", "No lower state came from starting with parallel spins.", "Its electrons could fill whole bands, but these overlap the next by at least 0.81 eV."]}, "run_times": {"relaxation_and_ground_state": ["The learned potential PET-MAD, first guess at the structure, which DFT may not use (8 atoms): 11 s on 4 vCPUs (Intel Xeon).", "r²SCAN single point, 5 runs (8 atoms): from 6 s (484 k-points, light settings) to 11 s (484 k-points, spin-polarised, light settings) on 4 vCPUs (AMD EPYC), summing to 39 s.", "r²SCAN relaxation (8 atoms, 576 k-points, 4 steps): 13 s on 4 vCPUs (AMD EPYC).", "r²SCAN single point with band energies (8 atoms, 576 k-points, bands at 204 k-points): 11 s on 4 vCPUs (AMD EPYC).", "r²SCAN single point with density of states (8 atoms, 243 k-points, 1,944-point k-mesh for the density of states): 10 s on 4 vCPUs (AMD EPYC).", "r²SCAN+SOC single point with density of states (8 atoms, 243 k-points, 1,944-point k-mesh for the density of states): 12 s on 16 vCPUs (AMD EPYC).", "Together these used 8.8 vCPU-minutes."]}}